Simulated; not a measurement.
{"material": "amorphous SiO₂/largely crystalline HfO₂ with an oxide layer of 75% Nd and 25% Dy", "family": "dipole layers between amorphous silica and largely crystalline hafnia", "design": {"dopant": "Dy", "codopant": "Nd", "share": 75}, "added_cations_1e14_per_cm2": {"Dy": 1.81, "Nd": 5.44}, "method": "Learned potentials made this structure. NEP89 quenched the two films, and PET-MAD relaxed them, and then, with every mass set to 25 u, melted the middle of the stack at 5000 K, held it at 3200 K for 4.5 ps, cooled it to 1400 K in 9 ps and then to 100 K, and relaxed it. r²SCAN in our DFT code at 500 eV (PAW, Γ point, dipole correction) then relaxed it for up to 12 steps, towards 0.12 eV/Å. Atoms tagged 0 stayed where the potentials put them, and those tagged 2 moved as one body. The undoped stacks' and crystalline oxides' values were calculated beforehand in our DFT code, with the same PAW files. A threshold shift is the vacuum step of a blank, which is the same stack with a layer of HfO₂, less this stack's. The learned potential is poor for open 4f shells, so it melted Y in place of Dy, and only the DFT relaxation tells the two apart. There Dy is trivalent, with its 4f electrons held in the core, so their levels are left out of the gap. The learned potential is poor for open 4f shells, so it melted La in place of Nd, and only the DFT relaxation tells the two apart. There Nd is trivalent, with its 4f electrons held in the core, so their levels are left out of the gap.", "check_against_measurements": "This method missed its check: for six elements, differences between mean shifts were 0.32 V off, where 0.25 was allowed and predicting no change gives 0.44. That supports a large change's direction, and not its size. The other quantities are unchecked. Measured with Dy alone, in other stacks: about −0.25 V from a 1 nm cap, of which an unknown share reached the interface (Van Elshocht et al., Journal of Vacuum Science and Technology B 27, 209, 2009). No measured shift was compared for Nd.", "limits": "There is no silicon channel, gate metal or fixed charge, and the layer was put at the interface by hand. The potentials have no explicit long-range electrostatics. PET-MAD's energies favour large dipoles more than r²SCAN's do, so it probably exaggerates differences between layers. The slab's free faces can set its gap. The melt's height is fixed by an assumed volume for each oxide, which the added thickness mostly repeats.", "note": "This is one small glass. Its step scatters from glass to glass by 0.6 to 1.2 V, depending on the layer, so only the mean of many is a prediction. A state's shares are as our DFT code divides it among the atoms, and another division would give other shares.", "caution": "Some of these results are doubtful; see the notes after them.", "zero_of_the_shifts": "The blank only adds HfO₂ to HfO₂, which should shift nothing, yet its vacuum step lies 0.26 ± 0.05 V from that of the stack with no layer, for an unknown cause. So the zero of these shifts is unsure by about that much, and those from the blank were mostly more negative than the measured ones.", "threshold_shift_of_all_cells_V": {"mean": -0.584, "standard_error": 0.072, "cells": 128, "mean_from_the_stack_with_no_layer": -0.319}, "r2SCAN": {"vacuum_step_hafnia_less_silica_eV": -1.656, "slab_gap_eV": 3.558, "highest_filled_state_shares": {"Si": 0.03, "O": 0.95, "Hf": 0.0, "Nd": 0.02, "Dy": 0.0}, "lowest_empty_state_shares": {"Si": 0.0, "O": 0.45, "Hf": 0.48, "Nd": 0.01, "Dy": 0.06}, "threshold_shift_V": -0.436, "largest_force_left_eV_per_angstrom": 0.052, "dopants": {"Dy": {"effective_coordination_number": 5.24, "oxygen_bond_angstrom": 2.292, "share_of_its_oxygens_on_Si": 0.17, "share_of_its_oxygens_on_Hf": 0.83}, "Nd": {"effective_coordination_number": 5.0, "oxygen_bond_angstrom": 2.357, "share_of_its_oxygens_on_Si": 0.41, "share_of_its_oxygens_on_Hf": 0.56}}, "Si_O_Si_bridges": 45, "oxygens_on_one_Si": 7, "O_O_bonds": 0}, "structure_from_the_learned_potentials": {"cell_angstrom": [10.5, 10.5, 29.0], "elements": "Si O Si Si Si O O O O Si O O Si O O O O O Si O O Si O O Si Si O Si O Si O O O O Si O O Si O Si O O O Si Si O Si Si Si O Si O O O Si O O O O O O O O Si O O O O O Si O O O Hf Hf Hf Hf Hf Hf O Hf O Hf O O O O O Hf Hf O O O O Hf O O O Hf O O O O O Hf O O O O Hf Hf Hf Hf O O O O O O O O Hf O Hf O O O Hf O O O O Hf O O O O Hf O Hf O O Hf O O Nd O O O Nd O O Nd Nd Dy O Dy Nd O O O Nd O O", "tags": "11110110001110111110001100100110001001000111100100111100011001000011011112122121111121212221122221111212121121221211221111211221112211222222122211111111111111111111", "positions_angstrom": [[9.23, 8.207, 11.812], [8.95, 8.939, 13.256], [6.17, 7.777, 11.457], [2.665, 7.877, 9.082], [8.864, 7.868, 6.171], [10.317, 2.229, 11.769], [2.139, 7.484, 10.537], [5.533, 2.681, 6.508], [7.373, 4.471, 5.869], [2.384, 2.802, 8.724], [0.256, 9.059, 11.621], [9.099, 3.753, 10.145], [3.179, 3.836, 13.487], [10.433, 10.126, 8.399], [4.38, 0.773, 13.053], [8.888, 1.218, 9.626], [8.853, 8.4, 10.194], [3.169, 1.562, 9.416], [7.868, 7.549, 9.238], [9.747, 3.645, 5.22], [7.304, 3.575, 8.313], [9.928, 2.061, 5.6], [7.554, 7.345, 12.092], [3.261, 9.37, 9.056], [4.35, 5.27, 8.628], [6.373, 3.944, 7.019], [5.484, 8.972, 12.35], [0.784, 9.171, 7.387], [3.167, 4.187, 8.509], [0.516, 6.107, 12.933], [0.873, 4.73, 12.165], [6.188, 0.344, 5.49], [8.029, 0.079, 7.335], [1.421, 7.861, 8.073], [1.083, 3.206, 11.622], [2.064, 2.247, 7.261], [4.922, 0.519, 7.842], [5.233, 5.003, 11.53], [10.311, 8.581, 6.25], [8.949, 4.845, 6.001], [3.718, 6.763, 8.708], [5.304, 9.182, 17.369], [10.368, 6.089, 14.42], [8.503, 4.531, 8.877], [4.07, 0.261, 9.165], [1.906, 10.106, 6.704], [2.13, 1.106, 6.127], [8.956, 2.271, 10.85], [5.07, 1.144, 6.342], [5.334, 5.141, 7.36], [4.383, 10.122, 11.978], [4.148, 3.019, 14.472], [6.475, 4.415, 12.308], [7.976, 5.947, 9.431], [7.746, 10.481, 5.729], [3.649, 1.097, 5.544], [9.071, 6.394, 5.496], [5.214, 4.879, 9.933], [5.055, 6.622, 11.834], [9.815, 1.931, 7.229], [0.899, 1.515, 5.129], [4.905, 0.12, 10.534], [9.45, 4.824, 7.558], [9.256, 0.728, 8.168], [8.181, 7.773, 7.656], [7.981, 8.925, 5.29], [2.634, 5.105, 14.351], [7.749, 1.971, 11.807], [8.751, 1.072, 5.012], [1.682, 8.414, 11.764], [6.36, 7.95, 9.836], [1.424, 3.183, 10.015], [6.14, 6.715, 14.945], [7.059, 9.103, 23.558], [6.838, 0.106, 16.823], [8.809, 6.519, 22.46], [5.307, 1.267, 22.457], [2.19, 2.207, 18.247], [5.307, 6.516, 22.461], [7.666, 8.695, 16.292], [7.053, 5.488, 19.595], [0.8, 0.398, 14.992], [7.031, 2.156, 19.59], [3.325, 0.509, 17.937], [1.806, 10.398, 23.928], [8.842, 1.292, 20.393], [0.062, 5.11, 21.98], [6.974, 2.079, 17.647], [0.058, 9.106, 23.559], [1.807, 6.517, 22.464], [0.054, 10.359, 21.975], [1.277, 3.524, 19.502], [1.898, 0.932, 20.227], [3.556, 10.354, 21.973], [0.058, 3.853, 23.561], [7.059, 2.38, 22.169], [1.805, 2.704, 23.985], [1.334, 7.9, 16.976], [6.251, 7.372, 16.914], [5.812, 3.787, 19.556], [8.471, 3.826, 19.585], [8.809, 7.954, 23.986], [9.935, 3.59, 15.648], [5.307, 10.396, 23.93], [7.01, 8.981, 20.109], [0.059, 7.636, 22.169], [1.816, 2.485, 16.301], [5.144, 8.969, 20.276], [8.806, 10.396, 23.934], [3.775, 10.312, 19.881], [8.809, 1.268, 22.459], [3.558, 9.103, 23.558], [10.454, 0.342, 19.794], [1.808, 7.957, 23.988], [7.258, 10.464, 18.884], [5.314, 6.243, 20.366], [7.06, 10.353, 21.974], [3.557, 7.629, 22.172], [5.245, 1.233, 20.319], [0.22, 1.248, 18.018], [3.468, 3.727, 17.993], [10.276, 1.726, 16.054], [0.057, 2.387, 22.166], [3.283, 8.793, 17.113], [4.102, 7.008, 16.691], [7.059, 7.63, 22.17], [8.805, 5.145, 23.931], [0.867, 7.595, 18.911], [2.578, 8.753, 19.132], [8.605, 0.611, 15.825], [5.308, 2.704, 23.983], [3.554, 5.102, 21.978], [10.246, 4.746, 19.901], [1.713, 6.28, 20.256], [7.055, 5.104, 21.976], [3.557, 2.38, 22.17], [5.306, 5.145, 23.933], [3.556, 3.852, 23.561], [8.809, 2.704, 23.987], [1.805, 1.269, 22.456], [10.026, 8.999, 19.365], [5.308, 7.955, 23.984], [7.058, 3.851, 23.559], [1.808, 5.146, 23.94], [6.614, 5.461, 17.569], [1.044, 4.988, 16.197], [9.855, 6.675, 11.98], [1.702, 7.288, 12.996], [7.153, 7.516, 18.838], [4.004, 7.205, 14.213], [0.019, 5.832, 18.226], [5.488, 1.009, 15.674], [6.403, 2.05, 13.544], [7.851, 5.515, 13.889], [3.68, 4.945, 19.801], [3.861, 4.406, 12.132], [3.081, 0.966, 14.867], [5.53, 3.569, 16.647], [7.016, 3.729, 14.917], [3.266, 9.269, 15.188], [8.862, 6.299, 20.407], [9.808, 9.03, 15.224], [2.904, 9.428, 12.087], [2.132, 2.717, 12.83]]}, "structure_after_r2SCAN": {"cell_angstrom": [10.5, 10.5, 29.0], "elements": "Si O Si Si Si O O O O Si O O Si O O O O O Si O O Si O O Si Si O Si O Si O O O O Si O O Si O Si O O O Si Si O Si Si Si O Si O O O Si O O O O O O O O Si O O O O O Si O O O Hf Hf Hf Hf Hf Hf O Hf O Hf O O O O O Hf Hf O O O O Hf O O O Hf O O O O O Hf O O O O Hf Hf Hf Hf O O O O O O O O Hf O Hf O O O Hf O O O O Hf O O O O Hf O Hf O O Hf O O Nd O O O Nd O O Nd Nd Dy O Dy Nd O O O Nd O O", "tags": "11110110001110111110001100100110001001000111100100111100011001000011011112122121111121212221122221111212121121221211221111211221112211222222122211111111111111111111", "positions_angstrom": [[9.277, 8.238, 11.766], [9.05, 8.914, 13.23], [6.175, 7.762, 11.452], [2.671, 7.882, 9.077], [8.864, 7.868, 6.171], [10.341, 2.27, 11.791], [2.195, 7.502, 10.555], [5.533, 2.681, 6.508], [7.373, 4.471, 5.869], [2.384, 2.802, 8.724], [0.284, 9.093, 11.522], [9.101, 3.744, 10.148], [3.255, 3.825, 13.492], [10.433, 10.126, 8.399], [4.438, 0.817, 13.011], [8.914, 1.223, 9.628], [8.843, 8.425, 10.169], [3.169, 1.558, 9.418], [7.865, 7.545, 9.234], [9.747, 3.645, 5.22], [7.304, 3.575, 8.313], [9.928, 2.061, 5.6], [7.57, 7.361, 12.082], [3.261, 9.376, 9.046], [4.35, 5.27, 8.628], [6.373, 3.944, 7.019], [5.425, 8.924, 12.343], [0.784, 9.171, 7.387], [3.167, 4.187, 8.509], [0.55, 6.157, 12.869], [0.95, 4.782, 12.126], [6.188, 0.344, 5.49], [8.029, 0.079, 7.335], [1.421, 7.861, 8.073], [1.115, 3.232, 11.629], [2.064, 2.247, 7.261], [4.922, 0.519, 7.842], [5.317, 4.972, 11.495], [10.311, 8.581, 6.25], [8.949, 4.845, 6.001], [3.718, 6.763, 8.708], [5.45, 9.13, 17.254], [10.371, 6.093, 14.348], [8.507, 4.526, 8.881], [4.074, 0.261, 9.164], [1.906, 10.106, 6.704], [2.13, 1.106, 6.127], [8.982, 2.26, 10.863], [5.07, 1.144, 6.342], [5.334, 5.141, 7.36], [4.4, 10.142, 11.958], [4.196, 3.022, 14.519], [6.621, 4.418, 12.192], [7.989, 5.946, 9.442], [7.746, 10.481, 5.729], [3.649, 1.097, 5.544], [9.071, 6.394, 5.496], [5.24, 4.869, 9.906], [5.088, 6.572, 11.846], [9.815, 1.931, 7.229], [0.899, 1.515, 5.129], [4.94, 0.116, 10.514], [9.45, 4.824, 7.558], [9.256, 0.728, 8.168], [8.181, 7.773, 7.656], [7.981, 8.925, 5.29], [2.727, 5.152, 14.273], [7.8, 1.891, 11.825], [8.751, 1.072, 5.012], [1.708, 8.471, 11.742], [6.351, 7.934, 9.833], [1.441, 3.188, 10.023], [6.24, 6.707, 14.806], [7.249, 8.982, 23.408], [7.024, 0.025, 16.691], [8.999, 6.398, 22.309], [5.496, 1.146, 22.307], [2.358, 2.162, 18.134], [5.497, 6.396, 22.31], [7.836, 8.583, 16.196], [7.236, 5.385, 19.43], [0.993, 0.313, 14.973], [7.245, 2.052, 19.447], [3.446, 0.44, 17.736], [1.996, 10.277, 23.778], [9.034, 1.159, 20.253], [0.252, 4.99, 21.83], [7.224, 1.986, 17.512], [0.248, 8.985, 23.409], [1.997, 6.396, 22.314], [0.244, 10.239, 21.825], [1.55, 3.476, 19.458], [2.098, 0.833, 20.09], [3.746, 10.234, 21.823], [0.248, 3.733, 23.411], [7.249, 2.26, 22.019], [1.995, 2.583, 23.834], [1.439, 7.879, 16.792], [6.379, 7.303, 16.778], [6.028, 3.674, 19.383], [8.693, 3.722, 19.442], [8.999, 7.834, 23.836], [9.996, 3.486, 15.461], [5.497, 10.275, 23.779], [7.173, 8.88, 19.975], [0.249, 7.515, 22.019], [1.894, 2.54, 16.225], [5.306, 8.864, 20.158], [8.996, 10.276, 23.783], [3.964, 10.221, 19.72], [8.999, 1.147, 22.308], [3.748, 8.983, 23.407], [10.654, 0.232, 19.656], [1.997, 7.836, 23.837], [7.413, 10.363, 18.754], [5.5, 6.123, 20.222], [7.25, 10.233, 21.823], [3.747, 7.509, 22.021], [5.423, 1.127, 20.163], [0.371, 1.234, 17.94], [3.705, 3.593, 17.873], [10.426, 1.662, 15.961], [0.247, 2.267, 22.016], [3.426, 8.744, 16.957], [4.219, 6.96, 16.554], [7.249, 7.509, 22.02], [8.995, 5.025, 23.78], [1.041, 7.51, 18.728], [2.737, 8.668, 18.973], [8.835, 0.455, 15.806], [5.498, 2.583, 23.833], [3.744, 4.982, 21.827], [10.454, 4.655, 19.755], [1.887, 6.209, 20.108], [7.245, 4.983, 21.825], [3.747, 2.26, 22.02], [5.496, 5.024, 23.783], [3.746, 3.731, 23.41], [8.999, 2.584, 23.836], [1.995, 1.148, 22.305], [10.213, 8.907, 19.193], [5.498, 7.834, 23.834], [7.248, 3.731, 23.408], [1.997, 5.026, 23.79], [6.748, 5.385, 17.423], [1.068, 4.896, 15.997], [9.896, 6.695, 11.894], [1.711, 7.361, 12.995], [7.316, 7.415, 18.715], [4.097, 7.182, 14.131], [0.265, 5.701, 18.051], [5.718, 1.003, 15.539], [6.362, 2.176, 13.439], [7.914, 5.549, 13.772], [3.828, 4.865, 19.642], [4.02, 4.263, 12.133], [3.21, 0.933, 14.865], [5.744, 3.445, 16.599], [7.068, 3.773, 14.807], [3.46, 9.226, 15.043], [9.075, 6.201, 20.246], [9.969, 8.958, 15.179], [2.891, 9.53, 12.042], [2.155, 2.753, 12.856]]}, "notes_on_the_results": {"known_limit": "Where our DFT code holds a lanthanide's 4f shell in the core, it uses pslibrary's PAW files with an added f projector. That projector was set by agreement with VASP, so a repeat in VASP isn't wholly independent. "}, "run_times": ["melt and quench of 2 cells with the learned potential PET-MAD, 64 runs (164 atoms): 2,217 to 6,336 s each on 4 vCPUs (AMD EPYC, Intel Xeon).", "r²SCAN relaxation in our DFT code, 128 runs (164 atoms): 153 to 1,060 s each on 16 vCPUs (AMD EPYC, Intel Xeon).", "HSE06 single point in our DFT code, 4 runs (164 atoms): 430 to 1,171 s each on 16 vCPUs (AMD EPYC, Intel Xeon)."]}